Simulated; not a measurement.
{"material": "amorphous SiO₂/largely crystalline HfO₂ with an oxide layer of 75% Rb and 25% Y", "family": "dipole layers between amorphous silica and largely crystalline hafnia", "design": {"dopant": "Rb", "codopant": "Y", "share": 25}, "added_cations_1e14_per_cm2": {"Rb": 5.44, "Y": 1.81}, "method": "Learned potentials made this structure. NEP89 quenched the two films, and PET-MAD relaxed them, and then, with every mass set to 25 u, melted the middle of the stack at 5000 K, held it at 3200 K for 4.5 ps, cooled it to 1400 K in 9 ps and then to 100 K, and relaxed it. r²SCAN at 500 eV (PAW, Γ point, dipole correction) then relaxed it for up to 12 steps, towards 0.12 eV/Å. Atoms tagged 0 stayed where the potentials put them, and those tagged 2 moved as one body. The undoped stacks' and crystalline oxides' values were calculated beforehand in the DFT code, with the same PAW files. A threshold shift is the vacuum step of a blank, which is the same stack with a layer of HfO₂, less this stack's.", "check_against_measurements": "This method missed its check: for six elements, differences between mean shifts were 0.32 V off, where 0.25 was allowed and predicting no change gives 0.44. That supports a large change's direction, and not its size. The other quantities are unchecked. No measured shift was compared for Rb. Measured with Y alone, in other stacks: −0.14 V for 0.1 nm of its oxide, and −0.22 V for 0.7 nm (Zheng et al., IEEE Transactions on Electron Devices, 2022).", "limits": "There is no silicon channel, gate metal or fixed charge, and the layer was put at the interface by hand. The potentials have no explicit long-range electrostatics. PET-MAD's energies favour large dipoles more than r²SCAN's do, so it probably exaggerates differences between layers. The slab's free faces can set its gap. The melt's height is fixed by an assumed volume for each oxide, which the added thickness mostly repeats.", "note": "This is one small glass. Its step scatters from glass to glass by 0.6 to 1.2 V, depending on the layer, so only the mean of many is a prediction. A state's shares are as the DFT code divides it among the atoms, and another division would give other shares.", "zero_of_the_shifts": "The blank only adds HfO₂ to HfO₂, which should shift nothing, yet its vacuum step lies 0.26 ± 0.05 V from that of the stack with no layer, for an unknown cause. So the zero of these shifts is unsure by about that much, and those from the blank were mostly more negative than the measured ones.", "threshold_shift_of_all_cells_V": {"mean": -1.668, "standard_error": 0.107, "cells": 122, "mean_from_the_stack_with_no_layer": -1.406}, "r2SCAN": {"vacuum_step_hafnia_less_silica_eV": -0.053, "slab_gap_eV": 3.586, "highest_filled_state_shares": {"O": 0.95, "Si": 0.0, "Hf": 0.05, "Rb": 0.0, "Y": 0.0}, "lowest_empty_state_shares": {"O": 0.6, "Si": 0.35, "Hf": 0.0, "Rb": 0.04, "Y": 0.0}, "threshold_shift_V": -1.772, "largest_force_left_eV_per_angstrom": 0.052, "dopants": {"Rb": {"effective_coordination_number": 5.28, "oxygen_bond_angstrom": 2.885, "share_of_its_oxygens_on_Si": 0.76, "share_of_its_oxygens_on_Hf": 0.28}, "Y": {"effective_coordination_number": 5.27, "oxygen_bond_angstrom": 2.238, "share_of_its_oxygens_on_Si": 0.36, "share_of_its_oxygens_on_Hf": 0.73}}, "Si_O_Si_bridges": 43, "oxygens_on_one_Si": 9, "O_O_bonds": 0}, "structure_from_the_learned_potentials": {"cell_angstrom": [10.5, 10.5, 29.0], "elements": "O Si O O O O O O Si Si O O O Si O O O Si O O Si O O O Si Si O Si Si Si Si O O O O O O Si Si O Si O Si O O O O O Si Si O O O Si O O O Si O O Si O Si O O Si Si O O O O O Hf O O O Hf O O O O O O O O O Hf O Hf O O O O O O O Hf O O O O O Hf O Hf O O O Hf O Hf Hf Hf O O O Hf O Hf Hf O O O Hf Hf O Hf O Hf O O Hf O O O Hf O Hf Hf Hf O Hf O O Rb O O Rb O Rb Y Rb Y O O Rb Rb O", "tags": "11000011000111110101000110110001100010001001010111000100100101010110100021211122221122221212212211122111121222221212111121122122212211111212211111111111111111", "positions_angstrom": [[9.304, 4.951, 9.717], [0.869, 1.022, 9.175], [7.84, 9.416, 5.527], [8.157, 5.403, 7.316], [1.144, 0.239, 5.774], [3.814, 4.537, 5.514], [5.114, 9.291, 10.206], [9.627, 8.603, 10.036], [5.002, 1.686, 6.049], [2.759, 5.348, 6.477], [5.724, 2.92, 5.303], [1.887, 2.041, 15.63], [6.579, 1.013, 9.658], [2.474, 0.546, 15.425], [5.092, 4.141, 12.041], [9.453, 0.08, 13.836], [7.448, 3.324, 8.825], [9.637, 5.117, 11.329], [1.737, 1.59, 7.896], [1.584, 10.291, 14.247], [8.158, 5.497, 5.689], [0.932, 2.723, 5.576], [3.029, 6.828, 5.895], [7.071, 9.67, 14.616], [9.787, 8.218, 11.602], [9.995, 9.21, 8.579], [0.436, 4.145, 11.803], [1.038, 2.675, 11.435], [6.322, 9.556, 6.093], [4.019, 7.942, 6.511], [8.679, 4.283, 8.366], [5.454, 5.814, 9.823], [10.272, 6.665, 11.579], [1.177, 5.092, 6.376], [6.14, 9.698, 7.711], [0.122, 8.522, 5.531], [0.559, 1.537, 12.507], [4.744, 5.787, 8.373], [5.435, 4.437, 5.758], [9.903, 0.354, 8.629], [4.792, 5.692, 11.36], [5.652, 0.36, 5.433], [0.051, 3.935, 6.154], [3.3, 5.094, 10.823], [9.838, 3.474, 7.548], [4.802, 2.959, 9.796], [8.956, 8.503, 7.567], [1.674, 0.067, 10.112], [0.429, 0.053, 13.138], [6.099, 2.438, 8.958], [4.578, 7.365, 7.948], [5.369, 8.294, 5.679], [9.338, 4.465, 5.2], [8.532, 9.227, 14.104], [8.583, 6.984, 5.288], [2.973, 9.179, 6.42], [0.428, 2.388, 9.983], [1.333, 9.26, 6.377], [5.412, 1.902, 7.594], [2.692, 2.65, 11.53], [9.041, 8.372, 5.945], [4.02, 0.538, 15.044], [1.845, 1.586, 6.276], [8.491, 8.48, 12.579], [5.596, 4.886, 7.32], [3.904, 3.567, 11.02], [5.908, 10.124, 9.216], [3.397, 1.702, 5.866], [0.461, 9.173, 12.244], [3.217, 5.222, 8.06], [0.969, 8.95, 7.934], [6.674, 5.241, 5.059], [6.494, 7.748, 23.514], [1.482, 8.211, 18.673], [10.45, 6.009, 23.888], [4.005, 7.788, 18.21], [7.877, 6.088, 18.34], [9.326, 2.444, 20.344], [2.392, 9.506, 23.935], [5.197, 9.497, 23.884], [2.711, 4.25, 22.111], [10.492, 4.261, 21.925], [4.098, 9.391, 20.299], [9.863, 10.466, 17.974], [2.393, 6.0, 23.929], [7.967, 0.751, 22.124], [6.493, 0.749, 23.511], [7.639, 9.502, 23.941], [10.326, 4.179, 19.803], [10.498, 0.752, 21.928], [0.786, 2.628, 18.782], [10.443, 2.513, 23.879], [2.717, 0.75, 22.12], [9.283, 2.796, 16.128], [5.248, 7.742, 21.926], [7.97, 7.755, 22.13], [3.03, 9.641, 18.596], [4.211, 2.475, 20.273], [9.345, 8.268, 15.112], [5.24, 4.247, 21.918], [2.387, 2.505, 23.93], [4.907, 6.87, 12.35], [5.63, 1.027, 19.644], [9.444, 9.434, 20.266], [8.078, 9.482, 18.654], [10.5, 7.766, 21.935], [1.388, 4.712, 16.788], [7.964, 4.256, 22.118], [3.831, 6.0, 22.401], [7.634, 2.502, 23.93], [9.082, 6.005, 22.414], [1.243, 4.254, 23.508], [0.606, 2.984, 16.83], [5.246, 0.744, 21.923], [3.912, 4.784, 18.03], [5.196, 5.993, 23.88], [5.331, 7.729, 19.746], [4.576, 0.416, 18.068], [2.482, 6.235, 17.89], [0.064, 7.533, 19.86], [5.192, 2.5, 23.877], [9.374, 7.664, 18.179], [2.141, 10.163, 16.748], [1.249, 7.755, 23.518], [1.244, 0.754, 23.513], [4.018, 6.11, 20.326], [3.833, 9.501, 22.407], [7.639, 5.998, 23.939], [9.077, 2.506, 22.405], [6.435, 5.834, 19.647], [10.449, 9.513, 23.899], [3.827, 2.501, 22.4], [6.386, 2.906, 18.98], [7.08, 4.993, 16.882], [6.629, 9.693, 20.013], [7.587, 3.057, 17.216], [1.137, 5.769, 19.432], [6.489, 4.25, 23.506], [0.013, 0.821, 19.698], [9.086, 9.506, 22.419], [2.718, 7.753, 22.123], [4.934, 4.321, 19.662], [1.808, 0.219, 19.676], [9.192, 6.012, 20.265], [7.004, 6.25, 14.144], [8.46, 4.886, 12.333], [7.236, 0.687, 17.936], [0.597, 5.827, 14.277], [9.092, 4.355, 18.285], [7.956, 2.441, 13.318], [0.389, 8.718, 16.644], [4.641, 9.496, 12.804], [5.888, 0.347, 16.139], [1.846, 7.204, 16.282], [6.423, 2.348, 15.801], [2.558, 8.091, 10.205], [4.136, 3.834, 15.399], [6.839, 7.92, 18.157]]}, "structure_after_r2SCAN": {"cell_angstrom": [10.5, 10.5, 29.0], "elements": "O Si O O O O O O Si Si O O O Si O O O Si O O Si O O O Si Si O Si Si Si Si O O O O O O Si Si O Si O Si O O O O O Si Si O O O Si O O O Si O O Si O Si O O Si Si O O O O O Hf O O O Hf O O O O O O O O O Hf O Hf O O O O O O O Hf O O O O O Hf O Hf O O O Hf O Hf Hf Hf O O O Hf O Hf Hf O O O Hf Hf O Hf O Hf O O Hf O O O Hf O Hf Hf Hf O Hf O O Rb O O Rb O Rb Y Rb Y O O Rb Rb O", "tags": "11000011000111110101000110110001100010001001010111000100100101010110100021211122221122221212212211122111121222221212111121122122212211111212211111111111111111", "positions_angstrom": [[9.322, 4.948, 9.697], [0.863, 1.023, 9.165], [7.84, 9.416, 5.527], [8.157, 5.403, 7.316], [1.144, 0.239, 5.774], [3.814, 4.537, 5.514], [5.128, 9.264, 10.198], [9.617, 8.59, 10.015], [5.002, 1.686, 6.049], [2.759, 5.348, 6.477], [5.724, 2.92, 5.303], [1.989, 2.025, 15.443], [6.591, 0.997, 9.648], [2.642, 0.562, 15.251], [5.084, 4.122, 12.024], [9.607, -0.004, 13.848], [7.448, 3.324, 8.825], [9.649, 5.116, 11.31], [1.737, 1.59, 7.896], [1.792, 10.277, 14.055], [8.158, 5.497, 5.689], [0.932, 2.723, 5.576], [3.029, 6.828, 5.895], [7.194, 9.615, 14.562], [9.837, 8.187, 11.568], [9.995, 9.21, 8.579], [0.422, 4.12, 11.792], [1.04, 2.663, 11.414], [6.322, 9.556, 6.093], [4.019, 7.942, 6.511], [8.679, 4.283, 8.366], [5.458, 5.803, 9.817], [10.327, 6.641, 11.52], [1.177, 5.092, 6.376], [6.14, 9.698, 7.711], [0.122, 8.522, 5.531], [0.544, 1.508, 12.446], [4.744, 5.787, 8.373], [5.435, 4.437, 5.758], [9.903, 0.354, 8.629], [4.788, 5.665, 11.348], [5.652, 0.36, 5.433], [0.051, 3.935, 6.154], [3.305, 5.068, 10.785], [9.838, 3.474, 7.548], [4.807, 2.925, 9.796], [8.956, 8.503, 7.567], [1.667, 0.063, 10.092], [0.536, 0.009, 13.062], [6.106, 2.423, 8.959], [4.578, 7.365, 7.948], [5.369, 8.294, 5.679], [9.338, 4.465, 5.2], [8.653, 9.161, 14.076], [8.583, 6.984, 5.288], [2.973, 9.179, 6.42], [0.441, 2.396, 9.954], [1.333, 9.26, 6.377], [5.412, 1.902, 7.594], [2.69, 2.633, 11.518], [9.041, 8.372, 5.945], [4.186, 0.633, 14.871], [1.845, 1.586, 6.276], [8.556, 8.458, 12.54], [5.596, 4.886, 7.32], [3.902, 3.546, 11.006], [5.922, 10.106, 9.222], [3.397, 1.702, 5.866], [0.531, 9.134, 12.165], [3.217, 5.222, 8.06], [0.969, 8.95, 7.934], [6.674, 5.241, 5.059], [6.723, 7.738, 23.317], [1.71, 8.198, 18.496], [10.679, 5.999, 23.69], [4.231, 7.79, 18.006], [8.11, 6.084, 18.183], [9.543, 2.437, 20.143], [2.621, 9.496, 23.738], [5.426, 9.487, 23.687], [2.939, 4.24, 21.914], [10.72, 4.251, 21.727], [4.331, 9.39, 20.095], [10.078, 10.47, 17.783], [2.622, 5.99, 23.732], [8.195, 0.741, 21.926], [6.721, 0.739, 23.314], [7.867, 9.492, 23.743], [10.555, 4.163, 19.617], [10.726, 0.742, 21.73], [1.016, 2.614, 18.605], [10.671, 2.503, 23.681], [2.945, 0.74, 21.922], [9.452, 2.796, 15.919], [5.476, 7.732, 21.729], [8.198, 7.745, 21.933], [3.249, 9.635, 18.411], [4.425, 2.466, 20.073], [9.463, 8.17, 15.043], [5.469, 4.237, 21.721], [2.615, 2.495, 23.732], [4.873, 6.84, 12.34], [5.842, 1.026, 19.472], [9.668, 9.425, 20.068], [8.285, 9.488, 18.472], [10.728, 7.756, 21.738], [1.592, 4.685, 16.627], [8.192, 4.246, 21.92], [4.06, 5.99, 22.204], [7.862, 2.492, 23.732], [9.31, 5.995, 22.217], [1.472, 4.244, 23.31], [0.759, 2.988, 16.671], [5.475, 0.734, 21.726], [4.152, 4.789, 17.814], [5.424, 5.983, 23.682], [5.546, 7.71, 19.551], [4.774, 0.431, 17.892], [2.704, 6.229, 17.713], [0.283, 7.518, 19.671], [5.42, 2.49, 23.679], [9.599, 7.657, 17.994], [2.355, 10.146, 16.556], [1.477, 7.745, 23.32], [1.472, 0.744, 23.315], [4.227, 6.109, 20.115], [4.061, 9.491, 22.209], [7.867, 5.988, 23.741], [9.305, 2.496, 22.207], [6.653, 5.817, 19.466], [10.677, 9.503, 23.701], [4.056, 2.491, 22.203], [6.599, 2.913, 18.802], [7.31, 5.015, 16.712], [6.862, 9.701, 19.837], [7.784, 3.077, 17.044], [1.354, 5.757, 19.244], [6.717, 4.24, 23.309], [0.238, 0.809, 19.518], [9.314, 9.496, 22.221], [2.946, 7.743, 21.925], [5.146, 4.314, 19.464], [2.027, 0.208, 19.483], [9.411, 5.996, 20.064], [6.989, 6.273, 14.153], [8.45, 4.921, 12.289], [7.438, 0.697, 17.754], [0.58, 5.802, 14.266], [9.334, 4.334, 18.082], [8.183, 2.425, 13.312], [0.593, 8.708, 16.495], [4.765, 9.427, 12.817], [6.041, 0.398, 16.007], [2.048, 7.193, 16.108], [6.596, 2.388, 15.642], [2.586, 8.078, 10.232], [4.249, 3.8, 15.204], [7.061, 7.906, 18.004]]}, "run_times": ["melt and quench of 2 cells with the learned potential PET-MAD, 64 runs (158 atoms): 3,027 to 5,849 s each on 4 vCPUs (AMD EPYC).", "r²SCAN relaxation, 123 runs (158 atoms): 144 to 1,060 s each on 16 vCPUs (AMD EPYC, Intel Xeon).", "HSE06 single point, 4 runs (158 atoms): 428 to 952 s each on 16 vCPUs (AMD EPYC, Intel Xeon)."]}